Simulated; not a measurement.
{"formula": "Ba2PtGa7", "space_group": "P-4m2", "property": "electric field gradients and quadrupole couplings", "method": {"name": "r²SCAN", "program": "dft", "known_error": "These runs use's own PAW data, which differ from the ground state's."}, "notes": ["The gradients are for atoms at rest. Vzz is the tensor's principal value of largest size. A coupling is the size of eQVzz/h, for the isotope's tabulated quadrupole moment Q (Stone, IAEA, INDC(NDS)-0833, 2021). A site's number counts its element's sites in the structure's order.", "Spin–orbit coupling is left out, which can move the gradients at and beside Pt. In our tests it moved some heavy elements' by next to nothing, and Bi's in Bi₂Se₃ by over half.", "We haven't compared a gradient at Pt with measurement, so the known error doesn't cover it."], "caution": "Some of these results are doubtful; see the notes after them.", "values": {"sites": {"Ba": {"Vzz_1e21_V_per_m2": -2.02, "asymmetry": 0.02, "isotope": "137Ba", "quadrupole_coupling_size_MHz": 11.5, "highest_NQR_line_MHz": 5.75}, "Pt": {"Vzz_1e21_V_per_m2": 4.26, "asymmetry": 0.0, "Vzz_axis": "along c"}, "Ga1": {"Vzz_1e21_V_per_m2": -6.13, "asymmetry": 0.0, "isotope": "69Ga", "quadrupole_coupling_size_MHz": 25.3, "highest_NQR_line_MHz": 12.7}, "Ga2": {"Vzz_1e21_V_per_m2": -6.37, "asymmetry": 0.0, "isotope": "69Ga", "quadrupole_coupling_size_MHz": 26.3, "highest_NQR_line_MHz": 13.2}, "Ga3": {"Vzz_1e21_V_per_m2": -5.51, "asymmetry": 0.0, "isotope": "69Ga", "quadrupole_coupling_size_MHz": 22.8, "highest_NQR_line_MHz": 11.4}, "Ga4": {"Vzz_1e21_V_per_m2": -0.45, "asymmetry": 0.34, "isotope": "69Ga", "quadrupole_coupling_size_MHz": 1.84, "highest_NQR_line_MHz": 0.939}, "Ga5": {"Vzz_1e21_V_per_m2": -1.86, "asymmetry": 0.58, "isotope": "69Ga", "quadrupole_coupling_size_MHz": 7.69, "highest_NQR_line_MHz": 4.06}}}, "structure": {"cell": {"a": 4.53, "c": 10.726}, "sites": [["Ba", "2g", 0, 0.5, 0.2473], ["Pt", "1a", 0, 0, 0], ["Ga", "1b", 0.5, 0.5, 0], ["Ga", "1c", 0.5, 0.5, 0.5], ["Ga", "1d", 0, 0, 0.5], ["Ga", "2g", 0, 0.5, 0.6312], ["Ga", "2g", 0, 0.5, 0.8824]], "relaxed_in": "r²SCAN", "starting_structure": "a calculated one from the Alexandria database"}, "ground_state": {"method": "r²SCAN", "program": "dft", "energy_above_hull_meV_per_atom": 43, "magnetic_order": "none"}, "notes_on_the_results": {"notes": ["At Pt, a coarser mesh of k-points changes the gradient by 15%.", "By Löwdin's projections in the DFT code, Pt's d orbitals hold 9.06 electrons, and dxy + dx²−y² − (dxz + dyz)/2 − dz² is −0.03, with z along the axis of Vzz. These counts move charge from anions to cations, so they compare only between sites with like neighbours, and to about 0.03 electron. A positive imbalance makes Vzz more positive, but uneven p orbitals, which aren't counted, often outweigh it.", "The gradient at Pt is what is left of large parts that cancel.", "At Ba, Ga1, Ga2, Ga3, Ga4 and Ga5, a coarser mesh of k-points may change the gradient by up to a quarter, or by 0.04 × 10²¹ V/m² where it is small."]}, "run_times": {"this_property": ["r²SCAN single point with electric field gradients (10 atoms, 1,800 k-points): 85 s on 4 vCPUs (Intel Xeon).", "r²SCAN single point with electric field gradients on a coarser k-mesh as a check (10 atoms, 784 k-points): 31 s on 4 vCPUs (Intel Xeon).", "r²SCAN single point (10 atoms, 384 k-points): 56 s on 4 vCPUs (Intel Xeon).", "Together these used 11 vCPU-minutes."]}}